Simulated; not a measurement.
{"formula": "BaV3O8", "space_group": "P-1", "property": "magnetic ground state among collinear orders", "method": {"name": "r²SCAN+U (U = 1 eV on V)", "program": "dft", "known_error": "On oxides and halides with a U in our tests, it told rightly whether a magnet has a net moment or is an antiferromagnet in 158 of 184, missed measured ordered moments by 0.3 μB on average, and gave an order to 10 of 11 that really have none. Its competing phases and elements may have used one too. Put on one zero, their energies agreed within 0.13 meV per atom in nine of ten, but about one magnetic run in fifty ended in another state."}, "notes": ["The moments are spins alone, and a site's is that within a sphere whose radius is about 0.4 of its atom's shortest bond.", "A label such as V1 counts that element's sites, in the structure's order.", "A U can give moments to a compound with one d electron that really has none, as it does the metal SrVO₃, and VO₂, whose ions really pair.", "With a U, an order of the d orbitals can distort a crystal far more than it really does."], "caution": "Some of these results are doubtful; see the notes after them.", "values": {"magnetic_order": "ferromagnetic", "kind_of_order_is_decided_in_this_method": false, "net_moment_μB_per_formula_unit": 1.0, "magnetisation_T": 0.073, "site_moments_μB": {"V1": 0.78, "O2": -0.03}, "list_of_orders": [{"order": "spins opposed in none of the V1–V1 pairs at 5.03 Å, none at 5.05 Å and all at 7.81 Å", "energy_meV_per_magnetic_atom": 0.0}, {"order": "parallel spins", "energy_meV_per_magnetic_atom": 0}, {"order": "spins opposed in all of the V1–V1 pairs at 5.03 Å, none at 5.05 Å and all at 7.81 Å", "energy_meV_per_magnetic_atom": 0.5}, {"order": "spins opposed in all of the V1–V1 pairs at 5.03 Å, none at 5.05 Å and none at 7.81 Å", "energy_meV_per_magnetic_atom": 0.5}]}, "structure": {"cell": {"a": 5.028, "b": 5.046, "c": 7.808, "alpha": 89.72, "beta": 71.23, "gamma": 60.32}, "sites": [["Ba", "1a", 0, 0, 0], ["V", "1g", 0, 0.5, 0.5], ["V", "2i", 0.4769, 0.7651, 0.2842], ["O", "2i", 0.1216, 0.758, 0.3437], ["O", "2i", 0.2156, 0.5245, 0.6477], ["O", "2i", 0.3642, 0.3169, 0.9441], ["O", "2i", 0.4076, 0.1292, 0.3394]], "relaxed_in": "r²SCAN+U (U = 1 eV on V)", "starting_structure": "a calculated one from the Alexandria database"}, "ground_state": {"method": "r²SCAN+U", "program": "dft", "energy_above_hull_meV_per_atom": 54}, "notes_on_the_results": {"notes": ["By their coarse meshes of k-points, the list's energies can be several meV off.", "The crystal's relaxation began in space group R-3 with 12 atoms in the primitive cell, and didn't keep that symmetry.", "The crystal lies 54 meV per atom above another structure of this formula, one from the Materials Project in space group P2_1/m.", "The magnetic order is undecided, since the lowest states are too close to rank with confidence. One of them has opposed spins and no net moment, and the values are for another.", "This is the lowest state found from ten collinear starts. The list's distances and energies, per magnetic atom, are from rougher runs with fewer k-points, on the structure relaxed from parallel spins. With the full k-points, and relaxed only where that promised a gain, the best other state lies within 0.1 meV per magnetic atom of it. In the rougher runs, an opposed order at +0.5 meV per magnetic atom has a gap in r²SCAN+U that is 0.14 eV wider than parallel spins'. The list leaves out further states, from +1.0 up. The atoms that count as magnetic here are 1/3 of the V.", "The electrons with a U may settle in several states, and this is the lowest that a search found in this cell. The orbitals with a U have less symmetry than the starting structure, and the atoms were free to follow. A run that starts from free atoms' orbitals, with high parallel spins, ends instead in another insulating state. Before DFT's relaxation, which may have begun from a structure that a learned potential had relaxed, that lies 11 meV per atom above the lowest state that a search of the orbitals finds."]}}